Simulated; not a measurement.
{"formula": "RhSi2O(PO4)3", "space_group": "P321", "property": "second-order optical susceptibility", "method": {"name": "r²SCAN perturbation theory to third order, for the electrons at low frequency with the ions held", "program": "The DFT code, with our own scripts for the figures over directions", "known_error": "In our tests on 17 crystals with gaps over 1.5 eV in r²SCAN, a main entry was typically 15% from the one measured with infrared light and at worst 3 times it, in NaNO₂, and small entries were far rougher."}, "notes": ["The response has local fields but no excitons, and keeps r²SCAN's own gap, which is about 2.7 eV on its k-mesh, though a mesh can miss the band edges.", "d is half of χ⁽²⁾, in Voigt's notation with x along a and z along c. Symmetry, and Kleinman's at low frequency, gives the entries that aren't listed, and all change sign in the inverted crystal.", "A powder's d is Kurtz and Perry's root mean square over orientations, which ignores phase matching. The largest d is a size, without its sign.", "Miller's ratio is the powder's d over the cube of the mean linear susceptibility.", "The remaining notes are on the crystal's structure and ground state.", "In our tests on compounds of Rh, Ir, Pd, Pt or Au with oxygen or a halogen, the gap in r²SCAN was typically 30 to 50% narrower than HSE06's, which may itself be too wide."], "structure": {"cell": {"a": 8.124, "c": 8.752}, "sites": [["Rh", "2c", 0, 0, 0.2455], ["Si", "2d", "1/3", "2/3", 0.1343], ["Si", "2d", "1/3", "2/3", 0.4991], ["P", "3e", 0.2871, 0, 0], ["P", "3f", 0.7193, 0, 0.5], ["O", "2d", "1/3", "2/3", 0.3171], ["O", "6g", 0.0986, 0.8601, 0.3734], ["O", "6g", 0.1029, 0.2438, 0.8775], ["O", "6g", 0.1462, 0.4818, 0.0726], ["O", "6g", 0.153, 0.6755, 0.5693]], "relaxed_in": "r²SCAN", "starting_structure": "a calculated one from the Materials Project"}, "values": {"powder_d_pm_per_V": 0.05, "largest_d_with_pump_and_harmonic_polarised_alike_pm_per_V": 0.07, "light_polarised_for_that_d": "along a", "d_pm_per_V": {"d11": -0.07}, "refractive_indices_for_light_polarised": {"across c": 1.634, "along c": 1.675}, "miller_ratio_pm_per_V": 0.009}, "ground_state": {"method": "r²SCAN", "program": "dft", "energy_above_hull_meV_per_atom": 6, "magnetic_order": "none"}, "run_times": {"this_property": ["r²SCAN DFPT Raman tensors and χ⁽²⁾ with their ground state (38 atoms, 3×3×3 k-mesh, further k-points of its own for the field's response): 6.1 min on 16 vCPUs (Intel Xeon)."]}}